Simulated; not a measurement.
{"formula": "Ba3AsN", "space_group": "C2/m", "property": "surface energy and band edges", "of": {"face": "(1 0 0)", "termination": "BaAs, with 2 Ba at 1.03 Å beneath it as cut"}, "method": {"name": "r²SCAN+rVV10 on a slab, with HSE06 for the band edges that are marked so", "program": "dft", "known_error": "In our tests on ten faces, ionisation energies were on average 0.4 eV off in HSE06 and 0.8 in r²SCAN, and up to 1.1 and 1.7 too low (MgO), and seven faces' affinities 0.3 and 0.4 eV off on average, and up to 0.9 and 1.2; the surface energy is untested."}, "notes": ["The band edges are the crystal's own, and leave out the face's states in the gap.", "The cut breaks 12.5 Ba–As (3.52 to 3.66 Å) bonds per nm², for the two new faces together.", "The slab is bare and stoichiometric. A learned potential (PET-OMat) chose its cut and starting positions, from which r²SCAN+rVV10 relaxed it, with its middle held. A reconstruction may have been missed.", "The remaining notes are on the crystal's structure and ground state.", "The gap in r²SCAN+rVV10 is typically 20 to 30% too narrow, by our tests."], "structure": {"cell": {"a": 12.582, "b": 7.268, "c": 6.623, "beta": 95.31}, "sites": [["Ba", "4i", 0.165, 0, 0.302], ["Ba", "8j", 0.0825, 0.2468, 0.7767], ["As", "4i", 0.335, 0, 0.7542], ["N", "2a", 0, 0, 0], ["N", "2c", 0, 0, 0.5]], "relaxed_in": "r²SCAN+rVV10", "starting_structure": "a calculated one from the Alexandria database", "slab": {"atoms": 40, "thickness_A": 25.1, "surface_cell": {"a": 6.62, "b": 7.27, "gamma": 90.0}}}, "values": {"surface_energy_J_per_m2": 0.53, "ionisation_energy_eV": 2.95, "electron_affinity_eV": 1.75, "ionisation_energy_hse06_eV": 3.05, "electron_affinity_hse06_eV": 1.48, "gap_at_face_eV": 0.95, "empty_surface_states_below_conduction_bottom_eV": 0.26, "tensile_surface_stress_averaged_over_directions_N_per_m": 0.3, "outer_atoms_move_out_from_slab_middle_A": {"Ba": 0.01, "As": -0.43}}, "ground_state": {"method": "r²SCAN+rVV10", "program": "dft", "energy_above_hull_meV_per_atom": 0, "magnetic_order": "none"}, "run_times": {"this_property": ["The learned potential PET-OMat, first guess at the structure, which DFT may not use (10 atoms): 8 s on 4 vCPUs (Intel Xeon).", "The learned potential PET-OMat, screening and relaxations of candidate slabs, 4 runs (at most 128 atoms): from 44 s (1 face) to 5.8 min (12 faces) on 16 vCPUs (AMD EPYC), summing to 9.6 min.", "r²SCAN+rVV10 relaxation in a fixed cell, 4 runs (cell with vacuum): from 25 s (30 atoms, 9 k-points, 6 steps) to 78 s (40 atoms, 16 k-points, 6 steps) on 16 vCPUs (AMD EPYC), summing to 3.0 min.", "r²SCAN+rVV10 single point, 14 runs: from 10 s (30 atoms, 9 k-points, cell with vacuum) to 2.8 min (50 atoms, 48 k-points, cell with vacuum) on 16 vCPUs (AMD EPYC), summing to 9.9 min.", "r²SCAN+rVV10 single point, 4 runs (10 atoms): from 9 s (36 k-points) to 28 s (120 k-points) on 4 vCPUs (AMD EPYC), summing to 67 s.", "r²SCAN+rVV10 single point with band energies, 2 runs (40 atoms, 20 k-points, cell with vacuum): 59 s (bands at 16 k-points) and 77 s (bands at 20 k-points) on 16 vCPUs (AMD EPYC).", "r²SCAN+rVV10 single point with band energies, 2 runs (10 atoms, bands at 1 k-point): 8 s (36 k-points) and 9 s (50 k-points) on 4 vCPUs (AMD EPYC).", "HSE06 single point with band energies (10 atoms, 50 k-points, bands at 3 k-points): 18 s on 16 vCPUs (AMD EPYC).", "HSE06 single point, 2 runs (30 atoms, 9 k-points, cell with vacuum): 74 to 80 s each on 16 vCPUs (AMD EPYC).", "Together these used 7.5 vCPU-hours.", "These runs were for 5 cuts of its faces together."]}}